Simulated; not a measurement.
{"formula": "BPO4", "space_group": "I-4", "property": "the electronic and static permittivities, Born charges and optical vibrations at Γ", "method": {"name": "the dielectric response, starting from the crystal as relaxed in r²SCANh", "program": "our DFT code", "run_in": "r²SCANh", "as_run": ["Our DFT code calculated the response to a field and the vibrations at Γ by perturbation theory in r²SCANh, for the relaxed crystal."], "by_quantity": ["birefringence: r²SCANh, of the electrons alone, at long wavelengths; in size", "refractive index: r²SCANh, of the electrons alone, at long wavelengths"], "in_general": "Perturbation theory gives the electronic permittivity and, except in most magnets, the Born charges. Where it can't take the ground state's functional, another stands in. Harmonic vibrations give the ions' part. Against measurements, r²SCAN's electronic permittivity was typically 5% off (HSE06's 2%), at worst 31% high or 66% low, and the top frequency 3%. Across 120 crystals, r²SCAN's static permittivity was typically 4% off below 20, and 21% above. Our DFT code gives the electrons' response and force constants. A repeat uses VASP. Our own scripts take slopes where runs give only forces or Berry phases, impose symmetry and sum rules, find the modes, and apply Gonze and Lee's formulas."}, "notes": ["Our DFT code calculated the response to a field and the vibrations at Γ by perturbation theory in r²SCANh, for the relaxed crystal."], "values": {"electronic_permittivity": 2.49, "static_permittivity": 4.7, "refractive_index": 1.577, "birefringence": 0.006, "lowest_optical_vibration_at_Γ_in_cm⁻¹": 242, "highest_vibration_at_Γ_without_the_longitudinal_shift_in_cm⁻¹": 1146, "highest_vibration_at_Γ_with_the_longitudinal_shift_in_cm⁻¹": 1294}, "structure": {"cell": {"a": 4.342, "c": 6.644}, "sites": [["B", "2a", 0, 0, 0], ["P", "2c", 0, 0.5, 0.25], ["O", "8g", 0.1383, 0.2415, 0.1231]], "relaxed_in": "r²SCANh", "starting_structure": "a measured one from the Crystallography Open Database"}, "notes_on_the_results": {"notes": ["Electronic permittivity ε∞, with the ions held: 2.48 in the plane of a and b and 2.50 along c, with a mean of 2.49. Well below the gap and above the vibrations, the mean gives a refractive index of 1.577, and the birefringence is 0.006, with the higher index for a field along c.", "Born charges in e, as means over directions: B +2.78, P +3.78, O −1.64 (principal values −2.84, −1.10 and −0.98).", "Static permittivity, with the ions free and the cell held: 4.51 in the plane of a and b and 4.97 along c, with a mean of 4.66. Of the 2.18 that the ions add to the mean, 0.45 comes from the vibration at 941 cm⁻¹ (kinetic energy 76% B and 17% O), 0.42 from that at 626 cm⁻¹ (56% O, 30% P and 14% B) and 0.41 from that at 1092 cm⁻¹ (69% O and 31% P). The lowest vibration that adds 0.1 or more is at 547 cm⁻¹ (69% O and 28% P), and adds 0.35. The polar vibrations' mean frequency, weighted by what each adds and taken over inverse squares, is 760 cm⁻¹. That leaves out those under 547 cm⁻¹, which together add only 0.08.", "Optical vibrations at Γ, without the longitudinal shift, in cm⁻¹: 242* (×2), 465, 489, 547*, 609*, 626* (×2), 927*, 941* (×2), 1069*, 1092* (×2), 1146. Those marked * are infrared-active. The lowest one's kinetic energy is 98% O, and the highest one's 100% O. With the field that a long polar wave brings, the highest frequency in any direction is 1294 cm⁻¹, and that vibration's kinetic energy is 56% O, 25% P and 19% B."]}, "run_times": {"this_calculation": ["Our DFT code, r²SCANh DFPT Γ-point phonons with their ground state (6 atoms, 6×6×6 k-mesh): 2.9 min on 16 vCPUs (AMD EPYC).", "Our DFT code, r²SCANh single point (6 atoms, 4×4×4 k-mesh): 6 s on 16 vCPUs (Intel Xeon).", "Our DFT code, r²SCANh DFPT permittivity and Born charges with their ground state (6 atoms, 4×4×4 k-mesh): 30 s on 16 vCPUs (Intel Xeon).", "Together these used 56 vCPU-minutes."]}}